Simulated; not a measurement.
{"formula": "NaMoSi2O6", "space_group": "C2/c", "property": "electric field gradients and quadrupole couplings", "method": {"name": "r²SCAN+U (U = 2.7 eV on Mo)", "program": "our DFT code", "known_error": "In our tests on 74 crystals, none a known magnet or with a U, 83 quadrupole couplings lay typically 10% from the measured ones, but small ones can be far off, and in four salts with nearly degenerate d orbitals Fe's Mössbauer splittings were mostly 1.6 to 3 times too large."}, "notes": ["The gradients are for atoms at rest. Vzz is the tensor's principal value of largest size. A coupling is the size of eQVzz/h, for the isotope's tabulated quadrupole moment Q (Stone, IAEA, INDC(NDS)-0833, 2021). A site's number counts its element's sites in the structure's order.", "The gradients are those of the magnetic state, whose order, uneven filling of the orbitals or slight distortion can give a site a gradient or an asymmetry that the structure's symmetry forbids. Where it makes a site's atoms differ, the largest is given. An NQR line leaves out the hyperfine field of that order, which would split it.", "The remaining notes are on the crystal's structure and ground state.", "In r²SCAN+U, our DFT code puts Mo₂O₃, of which our lists have no measured sample, 0.2 eV per Mo below a mixture of Mo and MoO₂, with the metal at its fitted energy. VASP, whose U acts on other orbitals, puts it 0.1 eV above. So the energy of a reaction in which trivalent Mo changes its valence is unsure by a few tenths of an eV per Mo, which can bear on the energy above the hull.", "The gap in r²SCAN+U may be too narrow, but a U on Mo or W can also open a gap in a crystal that is really a metal.", "r²SCAN+U can choose the wrong magnetic order, or give one to a crystal that really has none."], "structure": {"cell": {"a": 9.697, "b": 9.366, "c": 4.95, "beta": 98.33}, "sites": [["Na", "4e", 0, 0.0863, 0.25], ["Mo", "4e", 0, 0.7214, 0.25], ["Si", "8f", 0.2038, 0.4086, 0.2875], ["O", "8f", 0.1193, 0.2811, 0.1352], ["O", "8f", 0.1306, 0.1109, 0.6643], ["O", "8f", 0.1548, 0.4429, 0.5977]], "relaxed_in": "r²SCAN+U (U = 2.7 eV on Mo)", "starting_structure": "a calculated one from the Alexandria database"}, "values": {"sites": {"Na": {"Vzz_1e21_V_per_m2": 1.28, "asymmetry": 0.22, "Vzz_axis": "at 66° to its shortest bond (to O)", "isotope": "23Na", "quadrupole_coupling_size_MHz": 3.21, "highest_NQR_line_MHz": 1.62}, "Mo": {"Vzz_1e21_V_per_m2": -14.5, "asymmetry": 0.01, "isotope": "95Mo", "quadrupole_coupling_size_MHz": 7.71, "highest_NQR_line_MHz": 2.31}, "Si": {"Vzz_1e21_V_per_m2": -4.63, "asymmetry": 0.75}, "O1": {"Vzz_1e21_V_per_m2": 6.91, "asymmetry": 0.5, "isotope": "17O", "quadrupole_coupling_size_MHz": 4.28, "highest_NQR_line_MHz": 1.23}, "O2": {"Vzz_1e21_V_per_m2": 7.4, "asymmetry": 0.39, "isotope": "17O", "quadrupole_coupling_size_MHz": 4.58, "highest_NQR_line_MHz": 1.34}, "O3": {"Vzz_1e21_V_per_m2": -8.71, "asymmetry": 0.63, "isotope": "17O", "quadrupole_coupling_size_MHz": 5.39, "highest_NQR_line_MHz": 1.52}}}, "ground_state": {"method": "r²SCAN+U", "program": "our DFT code", "energy_above_hull_meV_per_atom": 65, "magnetic_order": "antiferromagnetic"}, "run_times": {"this_property": ["Our DFT code, r²SCAN+U single point with electric field gradients (40 atoms, 96 k-points, spin-polarised): 23 s on 16 vCPUs (AMD EPYC)."]}}